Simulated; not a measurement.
{"formula": "Y2PdCu2", "space_group": "C2/m", "property": "plasma frequency and Fermi velocity", "method": {"name": "r²SCAN", "program": "The DFT code and BoltzTraP2 26.3.1", "known_error": "In our tests on 28 metals, its plasma frequencies missed the measured ones by 13% in the median and were mostly too high, most of all in the magnets Fe and FeSn, at 1.7 and 2.6 times the measured."}, "notes": ["BoltzTraP2 interpolated the bands from 2130 irreducible k-points. The sums over the Fermi surface are at 300 K, without spin–orbit coupling. The plasma frequency is Drude's, unscreened. All electrons are taken to have one mean free path λ, which isn't calculated. Correlations that make electrons heavier are left out."], "structure": {"cell": {"a": 10.189, "b": 4.038, "c": 10.7, "beta": 114.55}, "sites": [["Y", "4i", 0.0161, 0, 0.341], ["Y", "4i", 0.1922, 0, 0.116], ["Pd", "4i", 0.2847, 0, 0.6698], ["Cu", "4i", 0.3663, 0, 0.4451], ["Cu", "4i", 0.4767, 0, 0.1071]], "relaxed_in": "r²SCAN", "starting_structure": "a calculated one from the Alexandria database"}, "values": {"plasma_frequency_eV": 3.62, "rms_fermi_velocity_1e5_m_per_s": 4.01, "resistivity_times_mean_free_path_1e-16_ohm_m2": 16.4, "lowest_plasma_frequency_eV": 3.16, "highest_plasma_frequency_eV": 4.13, "resistivity_times_mean_free_path_along_best_axis_1e-16_ohm_m2": 13.4, "resistivity_times_mean_free_path_along_worst_axis_1e-16_ohm_m2": 19.0}, "ground_state": {"method": "r²SCAN", "program": "dft", "energy_above_hull_meV_per_atom": 55, "magnetic_order": "none"}, "notes_on_the_results": {"notes": ["The plasma frequency is 4.13 eV along b, 3.50 at 9° from c and 3.16 at 9° from the normal to the bc plane, with a root mean square of 3.62. On their own k-mesh, these sums have 0.62 states per eV and atom at the Fermi level.", "The resistivity times λ is 13.4 × 10⁻¹⁶ Ω m² along b, 17.8 at 7° from the normal to the ab plane and 19.0 at 7° from a, with a harmonic mean of 16.4."]}, "run_times": {"this_property": ["r²SCAN single point with band energies, 9 runs (10 atoms, 240 k-points): from 11 s (bands at 111 k-points) to 49 s (bands at 793 k-points) on 16 vCPUs, summing to 3.8 min.", "BoltzTraP2, band interpolation and Boltzmann transport, 4 runs (10 atoms, 7 bands): from 6 s (111 irreducible k-points) to 32 s (2,130 irreducible k-points) on 4 vCPUs (AMD EPYC), summing to 52 s.", "Together these used 65 vCPU-minutes."]}}